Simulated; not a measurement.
{"formula": "SrNiBN", "space_group": "P4/nmm", "property": "electric field gradients and quadrupole couplings", "method": {"name": "r²SCAN", "program": "our DFT code", "known_error": "In our tests on 74 crystals, 83 quadrupole couplings of various elements lay typically 10% from the measured ones, and within 25% four times in five, though small ones can be far off."}, "notes": ["The gradients are for atoms at rest. Vzz is the tensor's principal value of largest size. A coupling is the size of eQVzz/h, for the isotope's tabulated quadrupole moment Q (Stone, IAEA, INDC(NDS)-0833, 2021).", "The gradient at Ni is less sure than the known error says. In our repeats of gradients over 0.3 × 10²¹ V/m² that passed our other checks, our DFT code's and VASP's sizes differed by over a quarter at 17 of 48 sites of Ni and 12 of 44 of Ir, against 4% of all others."], "caution": "Some of these results are doubtful; see the notes after them.", "structure": {"origin_choice": 2, "cell": {"a": 3.699, "c": 7.689}, "sites": [["Sr", "2c", 0.25, 0.25, 0.3312], ["Ni", "2a", 0.75, 0.25, 0], ["B", "2c", 0.25, 0.25, 0.8602], ["N", "2c", 0.25, 0.25, 0.6798]], "relaxed_in": "r²SCAN", "starting_structure": "a calculated one from the Open Quantum Materials Database"}, "values": {"sites": {"Sr": {"Vzz_1e21_V_per_m2": 5.19, "asymmetry": 0.0, "isotope": "87Sr", "quadrupole_coupling_size_MHz": 38.3, "highest_NQR_line_MHz": 6.38}, "Ni": {"Vzz_1e21_V_per_m2": 2.41, "asymmetry": 0.0, "isotope": "61Ni", "quadrupole_coupling_size_MHz": 9.45, "highest_NQR_line_MHz": 4.72}, "B": {"Vzz_1e21_V_per_m2": -2.19, "asymmetry": 0.0, "Vzz_axis": "along c (towards a neighbouring N)", "isotope": "11B", "quadrupole_coupling_size_MHz": 2.15, "highest_NQR_line_MHz": 1.07}, "N": {"Vzz_1e21_V_per_m2": -1.85, "asymmetry": 0.0, "isotope": "14N", "quadrupole_coupling_size_MHz": 0.913, "highest_NQR_line_MHz": 0.685}}}, "ground_state": {"method": "r²SCAN", "program": "our DFT code", "energy_above_hull_meV_per_atom": 29, "magnetic_order": "none"}, "notes_on_the_results": {"notes": ["By Löwdin's projections, B's p orbital along the axis of Vzz holds 0.92 electrons, and the two across it 0.78 each on average. These counts move charge from anions to cations, so they compare only between sites with like neighbours, and to about 0.03 electron. In our tests an imbalance of under 0.2 electron followed the gradient poorly.", "At Sr, Ni and N, a coarser mesh of k-points may change the gradient by up to a quarter, or by 0.04 × 10²¹ V/m² where it is small.", "The remaining notes are on the crystal's structure and ground state.", "The ground state's bands, in r²SCAN, touch or overlap only slightly, and that functional can close a real gap."]}, "run_times": {"this_property": ["Our DFT code, r²SCAN single point with electric field gradients (8 atoms, 3,872 k-points): 14 s on 16 vCPUs (AMD EPYC).", "Our DFT code, r²SCAN single point with electric field gradients (8 atoms, 1,728 k-points): 21 s on 4 vCPUs (AMD EPYC).", "Our DFT code, r²SCAN single point (8 atoms, 800 k-points): 15 s on 4 vCPUs (AMD EPYC).", "Together these used 6.1 vCPU-minutes."]}}